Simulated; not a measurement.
{"formula": "PbBiS2F", "space_group": "P4/nmm", "property": "effective masses", "method": {"name": "r²SCAN+rVV10 without spin–orbit coupling or phonons, as the bare bands' conductivity masses, averaged over each edge's carriers at 300 K", "program": "The DFT code and BoltzTraP2 26.3.1"}, "notes": ["A carrier's mass is the harmonic mean over directions.", "The distance to the next band is the least at one k-point, among the states within 0.1 eV of the edge.", "Spin–orbit coupling on its heavy atoms can change the masses markedly.", "Coordinates of k are in the reciprocal axes of the conventional cell.", "The remaining notes are on the crystal's structure and ground state.", "The ground state's two gaps alone don't show whether spin–orbit coupling has inverted the bands.", "Without spin–orbit coupling, the gap in r²SCAN+rVV10 of a compound of Pb, Bi or Po can be far wider than the real one, as it is in PbTe and Bi₂Te₃.", "With spin–orbit coupling a gap in r²SCAN+rVV10 is usually too narrow, unless the bands are inverted, so it needn't be nearer the real one than the gap without."], "caution": "Some of these results are doubtful; see the notes after them.", "structure": {"origin_choice": 2, "cell": {"a": 4.025, "c": 13.87}, "sites": [["Pb", "2c", 0.25, 0.25, 0.1103], ["Bi", "2c", 0.25, 0.25, 0.6299], ["S", "2c", 0.25, 0.25, 0.3903], ["S", "2c", 0.25, 0.25, 0.8096], ["F", "2a", 0.75, 0.25, 0]], "relaxed_in": "r²SCAN+rVV10", "starting_structure": "a calculated one, made by putting other elements into a structure from the Materials Project or the Crystallography Open Database and relaxing it with the learned potential PET-OMat"}, "values": {"electron_mass_mₑ": 0.3, "electron_masses_by_direction_mₑ": {"in the ab plane": 0.2, "along c": 28}, "electron_density_of_states_mass_mₑ": 1.6, "effective_density_of_conduction_states_at_300_K_per_cm3": 5.3e+19, "conduction_bottom_at": "near k = (0.48, 0, 0.49)", "distance_to_the_next_conduction_band_eV": 0.0, "hole_mass_mₑ": 0.26, "hole_masses_by_direction_mₑ": {"in the ab plane": 0.18, "along c": 5.6}, "hole_density_of_states_mass_mₑ": 1.2, "effective_density_of_valence_states_at_300_K_per_cm3": 3.5e+19, "valence_top_at": "near k = (0.45, 0, 0.5)", "distance_to_the_next_valence_band_eV": 0.0}, "ground_state": {"method": "r²SCAN+rVV10", "program": "dft", "energy_above_hull_meV_per_atom": 5, "magnetic_order": "none"}, "notes_on_the_results": {"notes": ["Spin–orbit coupling may invert these bands, which would make these masses false."], "on_the_method": {"known_error": "Spin–orbit coupling takes much of this crystal's gap, so these masses can be far off, which our tests don't cover."}}, "run_times": {"this_property": ["r²SCAN+rVV10 single point with band energies, 2 runs (10 atoms, 36 k-points): 8 s (bands at 40 k-points) and 11 s (bands at 1 k-point) on 4 vCPUs (Intel Xeon).", "r²SCAN+rVV10 single point with band energies, 5 runs (10 atoms, 36 k-points): from 7 s (bands at 245 k-points) to 15 s (bands at 239 k-points) on 16 vCPUs (Intel Xeon), summing to 52 s.", "BoltzTraP2, band interpolation and Boltzmann transport (10 atoms, 8 bands, 623 irreducible k-points): 15 s on 4 vCPUs (Intel Xeon).", "Together these used 16 vCPU-minutes."]}}